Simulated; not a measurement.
{"formula": "Na4MnNp3Se8", "space_group": "R-3m", "property": "electric field gradients and quadrupole couplings", "method": {"name": "r²SCAN+rVV10", "program": "dft", "known_error": "In our tests on 74 crystals, none a known magnet or with a U, 83 quadrupole couplings lay typically 10% from the measured ones, but small ones can be far off, and in four salts with nearly degenerate d orbitals Fe's Mössbauer splittings were mostly 1.6 to 3 times too large."}, "notes": ["The gradients are for atoms at rest. Vzz is the tensor's principal value of largest size. A coupling is the size of eQVzz/h, for the isotope's tabulated quadrupole moment Q (Stone, IAEA, INDC(NDS)-0833, 2021). A site's number counts its element's sites in the structure's order.", "Spin–orbit coupling is left out, which can move the gradients at and beside Np. In our tests it moved some heavy elements' by next to nothing, and Bi's in Bi₂Se₃ by over half.", "The gradients are those of the magnetic state, whose order, uneven filling of the orbitals or slight distortion can give a site a gradient or an asymmetry that the structure's symmetry forbids. Where it makes a site's atoms differ, the largest is given. An NQR line leaves out the hyperfine field of that order, which would split it.", "The remaining notes are on the crystal's structure and ground state.", "A partly filled 5f shell has several states in r²SCAN, and a calculation can end in one that is up to 0.1 eV per atom above the lowest, with another gap and another ranking of the magnetic orders.", "The ground state's moments on neptunium are the spins alone, without the orbital moments that spin–orbit coupling brings. The real moments on neptunium, and their order, may be quite different, or they may vanish.", "Without a U, r²SCAN+rVV10 can turn an insulating sulfide or selenide with moments into a metal, as r²SCAN did GaV₄S₈ in our tests, though most such metals had no gap in HSE06 either.", "r²SCAN+rVV10 can give a metal moments that are too large, or that the real one lacks, and can choose the wrong order."], "caution": "Some of these results are doubtful; see the notes after them.", "structure": {"cell": {"a": 8.231, "c": 20.677}, "sites": [["Na", "3a", 0, 0, 0], ["Na", "9e", 0.5, 0, 0], ["Mn", "3b", 0, 0, 0.5], ["Np", "9d", 0.5, 0, 0.5], ["Se", "6c", 0, 0, 0.2466], ["Se", "18h", 0.1626, 0.8374, 0.5771]], "relaxed_in": "r²SCAN+rVV10", "starting_structure": "a calculated one from the Alexandria database"}, "values": {"sites": {"Na1": {"Vzz_1e21_V_per_m2": -0.12, "asymmetry": 0.02, "Vzz_axis": "along c", "isotope": "23Na", "quadrupole_coupling_size_MHz": 0.298, "highest_NQR_line_MHz": 0.149}, "Na2": {"Vzz_1e21_V_per_m2": -0.16, "asymmetry": 0.73, "Vzz_axis": "at 72° to its shortest bond (to Se)", "isotope": "23Na", "quadrupole_coupling_size_MHz": 0.411, "highest_NQR_line_MHz": 0.223}, "Mn": {"Vzz_1e21_V_per_m2": 0.24, "asymmetry": 0.06, "isotope": "55Mn", "quadrupole_coupling_size_MHz": 1.9, "highest_NQR_line_MHz": 0.569}, "Np": {"Vzz_1e21_V_per_m2": null}, "Se1": {"Vzz_1e21_V_per_m2": 0.33, "asymmetry": 0.04}, "Se2": {"Vzz_1e21_V_per_m2": 4.82, "asymmetry": 0.05}}}, "ground_state": {"method": "r²SCAN+rVV10", "program": "dft", "energy_above_hull_meV_per_atom": 3, "magnetic_order": "antiferromagnetic", "kind_of_order_is_decided_in_this_method": false}, "notes_on_the_results": {"notes": ["In 10²¹ V/m², Vzz comes out as −5.69 (asymmetry 0.48) at Np. That isn't given as a value, since the f shell may be partly filled, and this calculation can't be relied on for which of its orbitals are filled.", "At Mn, Se1 and Se2, a coarser mesh of k-points may change the gradient by up to a quarter, or by 0.04 × 10²¹ V/m² where it is small.", "The remaining notes are on the crystal's structure and ground state.", "The magnetic order is undecided, since the lowest states are too close to rank with confidence.", "The ground state's Fermi level lies about 0.3 eV below a gap of about 0.8 eV, with 2 holes between them for every 32 atoms. r²SCAN puts the filled 5f levels of neptunium too high and the empty ones too low, which can close a gap."]}, "run_times": {"this_property": ["r²SCAN+rVV10 single point with electric field gradients, with its SCF unconverged, 2 runs (32 atoms, spin-polarised): 14 min (64 k-points) and 16 min (120 k-points) on 16 vCPUs (Intel Xeon).", "r²SCAN+rVV10 single point with electric field gradients, 2 runs (32 atoms, spin-polarised): 8.3 min (64 k-points) and 10 min (120 k-points) on 16 vCPUs (Intel Xeon).", "Together these used 13 vCPU-hours."]}}